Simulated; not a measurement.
{"formula": "LaYSbTe", "space_group": "R3m", "property": "optical response and colour of a metal", "method": {"name": "r²SCAN+rVV10", "program": "dft", "known_error": "In our tests on 21 metals, its reflectance near 633 nm missed the measured one by 4 percentage points in the median, but by 19 to 28 in copper, TiN and AuAl₂, and in an earlier test by 38 in VN."}, "notes": ["The spectrum is that of independent particles, without local fields or spin–orbit coupling. The free electrons' damping isn't calculated, but taken as 0.1 eV. The transitions between bands are smeared by 0.1 eV, and their lifetimes, which would smooth peaks and dips, are left out.", "A reflectance is a flat surface's at normal incidence, and the colour is that of its mirror reflection in daylight. They and ε are means over polarisations. The film is free-standing and has that mean ε, and the sunlight is AM1.5G. The sphere is far smaller than the wavelength, and a value for a range is a mean over photon energy.", "r²SCAN+rVV10 misplaces the f levels of La, so the transitions from or to them are unreliable.", "The lowest plasmon is taken as the first energy at which ε₁ rises through zero with an ε₂ under 2, or under 5 if that zero is sharp. The strongest peak of energy loss can lie far higher."], "values": {"unscreened_plasma_energy_of_free_electrons_eV": 4.13, "polarisation_of_plasmon_and_onset": "none, as they are those of the mean ε", "lowest_plasmon_eV": 1.29, "interband_onset_eV": null, "width_of_clear_window_above_plasmon_eV": 0.2, "reflectance_percent": {"450 nm": 33, "550 nm": 30, "633 nm": 26, "650 nm": 26}, "permittivity_at_633_nm": {"ε1": 7.3, "ε2": 4.7}, "interband_ε2": {"0.5 eV": 2.9, "0.75 eV": 1.1, "1 eV": 0.54, "1.25 eV": 0.55, "1.5 eV": 1.1, "2 eV": 4.5, "3 eV": 8.0, "5 eV": 8.8}, "colour_CIELAB": {"L*": 62, "a*": -4, "b*": -5, "C*": 7}, "sunlight_absorbed_by_an_opaque_piece_percent": 60, "daylight_through_a_10_nm_film_percent": 51, "width_of_hyperbolic_range_eV": 0.0, "absorption_of_a_small_sphere_in_water_um2_per_um3": {"400 to 700 nm": 11, "700 to 1350 nm": 16}, "mean_interband_ε2_from_800_to_2500_nm": 0.99}, "structure": {"cell": {"a": 4.472, "c": 21.979}, "sites": [["La", "3a", 0, 0, 0], ["Y", "3a", 0, 0, 0.4935], ["Sb", "3a", 0, 0, 0.7517], ["Te", "3a", 0, 0, 0.2417]], "relaxed_in": "r²SCAN+rVV10", "starting_structure": "a calculated one from the Alexandria database"}, "ground_state": {"method": "r²SCAN+rVV10", "program": "dft", "energy_above_hull_meV_per_atom": 13, "magnetic_order": "none"}, "notes_on_the_results": {"notes": ["The free electrons' plasma energy is 4.13 eV (4.1 across c and 4.2 along c). With the transitions between bands, the lowest plasmon lies at 1.29 eV, where the mean ε₁ rises through zero and ε₂, with the free electrons' part, is 1.4. By axis, the lowest plasmons are: 1.28 eV across c and 1.31 eV along c.", "Up to 8 eV, the mean ε₂ of the transitions between bands has a local peak of 10 at 4.2 eV. It is already over 1 at 0.3 eV, the lowest energy that is looked at, so no onset is given. But it falls under 1 higher up. Counting only energies below 5 eV, it stays there longest from 0.79 eV, and that stretch ends at 1.49 eV. It stays under 1 from the plasmon up to 1.49 eV, which is a clear window of 0.20 eV.", "Between 0.5 and 5 eV, a small sphere of it in water absorbs with its most prominent peak at 1.15 eV, where its cross-section for each volume is 75 μm² per μm³ and ε is −3.2 + 1.5i for the polarisation that absorbs most. The sphere's plasmon needs ε₁ near −3.5 and a small ε₂.", "From 5.36 eV to 5.81 eV, ε₁ is negative for one polarisation and positive for another, and that is the widest of several such stretches. But to count as hyperbolic it has to be larger in size than ε₂ in both, and no such range is 0.05 eV wide. Within that stretch it comes nearest at 5.56 eV, where ε is 0.86 + 7.9i across c and −1.2 + 8.2i along c."]}, "run_times": {"this_property": ["r²SCAN+rVV10 single point with independent-particle optics (4 atoms, 500 k-points, 79 bands, k·p interpolation between the k-points): 51 s on 4 vCPUs (AMD EPYC)."]}}